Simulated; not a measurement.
{"formula": "BiCdS2Br", "space_group": "C2/m", "property": "point defect", "of": {"defect": "Fe on Cd's site", "site": ["Cd", "2a", 0, 0, 0]}, "method": {"name": "HSE06 supercell at one k-point, with the atoms held where r²SCAN left them after a search in PBEsol, and corrected for its size", "program": "VASP 6.6.1, with our DFT code for the band gap and the permittivities, and pydefect 0.10.1 for the correction", "known_error": "Twelve levels of V to Ni in five semiconductors, none an oxide or halide, lay 0.2 eV too near the valence band on average and up to 0.75."}, "notes": ["An electron that might trap itself beside it wasn't sought. Only the nearest neighbours are listed, so longer bonds may be left out.", "In such a compound of Bi, HSE06's gap may be too wide as well as too narrow, and the levels' depths err with it.", "The remaining notes are on the crystal's structure and ground state.", "Without spin–orbit coupling, the gap in r²SCAN of a compound of Pb, Bi or Po can be far wider than the real one, as it is in PbTe and Bi₂Te₃.", "With spin–orbit coupling a gap in r²SCAN is usually too narrow, so it needn't be nearer the real one than the gap without."], "caution": "Some of these results are doubtful; see the notes after them.", "structure": {"cell": {"a": 13.073, "b": 4.03, "c": 9.656, "beta": 91.58}, "sites": [["Bi", "4i", 0.283, 0, 0.1941], ["Cd", "2a", 0, 0, 0], ["Cd", "2c", 0, 0, 0.5], ["S", "4i", 0.0812, 0, 0.7564], ["S", "4i", 0.3563, 0, 0.9464], ["Br", "4i", 0.3625, 0, 0.57]], "relaxed_in": "r²SCAN", "starting_structure": "a measured one from the Crystallography Open Database"}, "values": {"host_band_gap_eV": 2.58, "stable_charges": [4, 3, 1, 0], "transition_levels": [{"charges": "+4/+3", "above_valence_band_eV": 0.3, "below_conduction_band_eV": 2.28}, {"charges": "+3/+1", "above_valence_band_eV": 0.4, "below_conduction_band_eV": 2.18}, {"charges": "+1/0", "above_valence_band_eV": 0.74, "below_conduction_band_eV": 1.84}]}, "ground_state": {"method": "r²SCAN", "program": "our DFT code", "energy_above_hull_meV_per_atom": 0, "magnetic_order": "none"}, "notes_on_the_results": {"notes": ["Charges from +4 to −2 were calculated, in a supercell of 50 atoms whose images lie 9.7 Å apart. There, at one mean-value k-point, away from Γ, VASP relaxed 43 defect structures with PBEsol, and then, with r²SCAN, the best at each charge that the defect held. A relaxation stops, often at its first step in the second functional, once it is predicted to gain under 4 meV more in the first or 8 meV in the second, and that gain is counted. One that runs out of steps may have up to 50 meV left. The size correction (after Kumagai and Oba) uses a static permittivity of 15 to 53 by axis. Of two sites it is on the one that is lowest at a charge of 0, by 0.35 eV in PBEsol. Its other charges were started only there, and on another site its levels may differ.", "VASP then ran HSE06 on seven of the defect's structures and on the perfect cell, with the atoms held. Those are the states that were stable in r²SCAN or might become so, with any other spin that lay lowest in PBEsol but that neither of the two could hold, and the hybrid hasn't tested any other charge. The valence-band top is the perfect cell's highest level, moved by r²SCAN's step from its k-point to the true top, and the gap of 2.6 eV is HSE06's by our DFT code. These values leave out spin–orbit coupling, which narrows the ground state's gap by 0.43 eV.", "As the Fermi level rises through the gap, the defect's charge goes from +4 to +3, then +1, then 0. (+4/+3) lies 0.30 eV above the valence-band top and 2.28 eV below the conduction-band bottom. (+3/+1) lies 0.40 eV above the valence-band top and 2.18 eV below the conduction-band bottom. It takes more than one electron at once (negative U), and there the charge +2 lies 0.49 eV higher. (+1/0) lies 0.74 eV above the valence-band top and 1.84 eV below the conduction-band bottom. No negative state was found to be stable in the gap (though the crossing (0/−1) lies only 0.29 eV inside the conduction band).", "Counting from the valence-band top, the study from r²SCAN's energies, in the same gap, has (+4/+1) at 0.46 eV; (+1/0) at 1.16 eV; (0/−1) at 2.47 eV.", "At a charge of 0, with four unpaired electrons and 95% of the atoms' spin on one Fe, it has 6 S at 2.47 to 2.66 Å, where Cd had 6 S at 2.61 to 2.79 Å. At a charge of +1, with five unpaired electrons and 86% of the atoms' spin on one Fe, it has 6 S at 2.41 to 2.60 Å, where Cd had 6 S at 2.61 to 2.79 Å. At a charge of +3, with three unpaired electrons and 90% of the atoms' spin on one Fe, it has 5 S at 2.24 to 2.37 Å, where Cd had 6 S at 2.61 to 2.79 Å (of which 1 S is now 3.46 Å away), and lies 0.6 Å off the site, and 2 S atoms have moved 0.9 Å towards the defect's site, and two S have formed a bond of 2.06 Å. At a charge of +4, with four unpaired electrons and 89% of the atoms' spin on one Fe, it has 5 S at 2.19 to 2.37 Å, where Cd had 6 S at 2.61 to 2.79 Å (of which 1 S is now 3.41 Å away), and lies 0.6 Å off the site, and 2 S atoms have moved 0.9 Å towards the defect's site, and two S have formed a bond of 2.05 Å.", "Where Fe has a partly filled d or f shell, its levels are less sure, since its structures and spins come from semilocal functionals, and a hybrid too can misplace such a shell. That near the valence-band top, and at so high a charge, (+4/+3) may not lie in the gap at all, given the error of the correction for the cell's size."]}, "run_times": {"this_property": ["Our DFT code, r²SCAN single point, 2 runs (10 atoms): 8 s (40 k-points) and 15 s (162 k-points) on 4 vCPUs (AMD EPYC).", "Our DFT code, HSE06 single point with band energies (10 atoms, 48 k-points, bands at 1 k-point): 42 s on 16 vCPUs (AMD EPYC).", "Our DFT code, r²SCAN single point with band energies (10 atoms, 96 k-points, bands at 4 k-points): 19 s on 4 vCPUs (Intel Xeon).", "Our DFT code, r²SCAN DFPT Γ-point phonons, permittivity and Born charges with their ground state (10 atoms, 60 k-points, further k-points of its own for the field's response): 53 s on 16 vCPUs (AMD EPYC).", "pydefect, finite-size charge corrections, 50 runs: 2 to 4 s each on 4 vCPUs, summing to 2.1 min.", "Its runs, timed or not, include those on the perfect crystal, and the semilocal search for the defect's structures."]}}